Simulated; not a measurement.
{"formula": "V5Ge2B", "space_group": "I4/mcm", "property": "relaxed structure and formation energy", "method": {"name": "r²SCAN", "program": "dft", "known_error": "On magnetic metals in our tests, it missed measured formation enthalpies by 0.08 eV per atom and volumes by 2% on average. Its competing phases and elements may have used any of our builds. Put on one zero, their energies agreed within 0.13 meV per atom in nine of ten, but about one magnetic run in fifty ended in another state."}, "notes": ["A learned potential took the relaxation's first steps, and DFT finished it. No distortion of lower symmetry was looked for, except any that an order of spins or orbitals brings, so the crystal may be unstable against one.", "The hull is built from a list of measured and predicted phases of these elements, in the same method. Most of those were relaxed by a learned potential and then loosely by DFT, which in a few left the potential's cell as it was.", "In our tests the cohesive energies of 22 transition metals missed by 0.4 eV per atom on average, and a compound carries its elements' errors in proportion.", "The states at the Fermi level are averaged over about 0.1 eV.", "A label such as V1 counts that element's sites, in the structure's order.", "The formation energy is relative to bcc V, diamond Ge and α-rhombohedral B.", "Our list of phases has no other structure of this formula, so none was compared."], "caution": "Some of these results are doubtful; see the notes after them.", "values": {"formation_energy_eV_per_atom": -0.501, "energy_above_hull_meV_per_atom": 49, "cohesive_energy_eV_per_atom": 5.16, "band_gap_eV": 0.0, "states_at_fermi_level_per_eV_per_atom": 0.54, "unenhanced_sommerfeld_coefficient_mJ_per_K2_per_mol_of_atoms": 1.28, "density_g_per_cm3": 6.88, "volume_Å3_per_atom": 12.4, "magnetic_order": "antiferromagnetic", "kind_of_order_is_decided_in_this_method": true, "net_moment_μB_per_formula_unit": 0.0, "dimensions_of_bonding": 3, "is_polar": false, "nearest_neighbours_Å": {"B–B": 2.25, "V–V": 2.25, "V–B": 2.3, "V–Ge": 2.49}, "neighbours": {"V1": "10 V (2 at 2.25 and 8 at 3.08 Å) and 4 Ge at 2.49 Å", "V2": "2 B at 2.30 Å, 4 Ge (1 at 2.50, 1 at 2.53 and 2 at 2.73 Å) and 9 V at 2.60 to 3.08 Å", "Ge": "10 V at 2.49 to 2.73 Å", "B": "2 B at 2.25 Å and 8 V at 2.30 Å"}, "shortest_distances_of_other_pairs_Å": {"Ge–Ge": 3.15}, "lowest_mixture_of_other_formulas": [{"formula": "V5Ge3", "space_group": "I4/mcm", "share_of_atoms": 0.5, "formation_energy_eV_per_atom": -0.422, "structure_is_from": "the Materials Project"}, {"formula": "V5GeB2", "space_group": "I4/mcm", "share_of_atoms": 0.5, "formation_energy_eV_per_atom": -0.678, "structure_is_by_analogy": true}], "energy_above_that_mixture_meV_per_atom": 49}, "structure": {"cell": {"a": 9.384, "c": 4.506}, "sites": [["V", "4b", 0, 0.5, 0.25], ["V", "16k", 0.0687, 0.202, 0], ["Ge", "8h", 0.1672, 0.6672, 0], ["B", "4a", 0, 0, 0.25]], "relaxed_in": "r²SCAN", "before_relaxation": {"source": "a calculated one, made by putting other elements into a structure from the Materials Project or the Crystallography Open Database and relaxing it with the learned potential PET-OMat", "space_group": "I4/mcm", "cell": {"a": 9.464, "c": 4.532}, "sites": [["V", "4b", 0, 0.5, 0.25], ["V", "16k", 0.0681, 0.2002, 0], ["Ge", "8h", 0.1674, 0.6674, 0], ["B", "4a", 0, 0, 0.25]]}}, "notes_on_the_results": {"notes": ["DFT often gives a metal weak moments that the real one lacks, so this one's may not be real."]}, "run_times": {"relaxation_and_ground_state": ["The learned potential PET-OMat, first guess at the structure, which DFT may not use (16 atoms): 9 s on 4 vCPUs (AMD EPYC).", "r²SCAN single point, 15 runs: from 11 s (16 atoms, 192 k-points, light settings) to 2.4 min (16 atoms, 648 k-points, spin-polarised) on 4 vCPUs, summing to 12 min.", "r²SCAN relaxation, 2 runs (16 atoms, 180 k-points): 13 s (2 steps) and 16 s (6 steps) on 4 vCPUs.", "r²SCAN single point with band energies (16 atoms, 648 k-points, bands at 129 k-points, spin-polarised): 29 s on 16 vCPUs (AMD EPYC).", "Together these used 58 vCPU-minutes."]}}